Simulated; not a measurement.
{"formula": "K2CaHgCl6", "space_group": "R3", "property": "Bader charges", "method": {"name": "r²SCAN+rVV10, with Bader's analysis of the density", "program": "our DFT code", "known_error": "In our tests on over 100 crystals, our DFT code's and VASP's mean charges of an element differed by 0.01 e in the median, and by about 0.3 e at most, in perchlorates, where our DFT code's match a calculation with all the electrons."}, "notes": ["A Bader charge is not an oxidation state: in a salt it's usually smaller, and in an alloy it also counts how the atoms share the space.", "Our own script averages the atoms' charges, and gives any maximum of the density on a bond between two like atoms of a non-metal or metalloid to those atoms.", "The values leave out spin–orbit coupling.", "The remaining notes are on the crystal's structure and ground state.", "The gap of a halide in r²SCAN+rVV10 is typically 25 to 35% too narrow, by our tests."], "structure": {"cell": {"a": 7.408, "c": 17.776}, "sites": [["K", "3a", 0, 0, 0], ["K", "3a", 0, 0, 0.4955], ["Ca", "3a", 0, 0, 0.7291], ["Hg", "3a", 0, 0, 0.2299], ["Cl", "9b", 0.0817, 0.3391, 0.3056], ["Cl", "9b", 0.0847, 0.7398, 0.8066]], "relaxed_in": "r²SCAN+rVV10", "starting_structure": "a calculated one from the Alexandria database"}, "values": {"mean_charges_e": {"K": 0.88, "Ca": 1.59, "Hg": 0.99, "Cl": -0.72}, "mean_basin_volumes_Å3": {"K": 22.8, "Ca": 12.9, "Hg": 19.5, "Cl": 33.9}}, "ground_state": {"method": "r²SCAN+rVV10", "program": "our DFT code", "energy_above_hull_meV_per_atom": 44, "magnetic_order": "none"}, "run_times": {"this_property": ["Our DFT code, r²SCAN+rVV10 single point with Bader charges (10 atoms, 5×5×5 k-mesh): 35 s on 4 vCPUs (Intel Xeon)."]}}